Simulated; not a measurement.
{"formula": "C12H12N4O4Zn", "space_group": "P-1", "property": "refractive index and optical absorption", "method": {"name": "r²SCAN+rVV10 by independent particles, moved to HSE06's gap, without excitons, local fields, phonons or spin–orbit coupling", "program": "dft", "known_error": "In our tests on 54 crystals with direct gaps over 1.2 eV, it missed the refractive index measured below the gap by 3% on average, while Abbe numbers were about a quarter too high, and absorption near the edge was often only half the measured."}, "notes": ["Local fields would lower the index and the absorption most for light polarised perpendicular to its chains.", "The nitrite ion also absorbs light near 3.5 eV, by an excitation within the ion, which a band gap leaves out (in water at 354 nm: Holliman et al., 2017, Sci. Rep. 7, 11105).", "Coordinates of k are in the reciprocal axes of the conventional cell.", "The remaining notes are on the crystal's structure and ground state.", "The gap in r²SCAN+rVV10 is typically 20 to 30% too narrow, by our tests."], "values": {"refractive_index_at_long_wavelengths": 1.71, "electronic_permittivity": 2.92, "refractive_index_at_589_nm": 1.74, "refractive_index_at_589_nm_by_polarisation": {"at 40° from c": 1.66, "at 33° from a": 1.72, "at 47° from b": 1.83}, "birefringence_at_long_wavelengths": 0.159, "birefringence_at_589_nm": 0.172, "abbe_number": 31, "onset_of_direct_absorption_at_1_per_μm_eV": 4.43, "onset_above_band_gap_eV": 0.13, "onset_of_direct_absorption_at_10_per_μm_eV": 5.63, "direct_absorption_at_589_nm_per_μm": 0, "efficiency_of_an_ideal_solar_cell_0.5_μm_thick_by_direct_absorption_percent": 0.0}, "structure": {"cell": {"a": 6.805, "b": 7.077, "c": 13.75, "alpha": 99.54, "beta": 91.65, "gamma": 93.16}, "sites": [["Zn", "2i", 0.2299, 0.3266, 0.2518], ["C", "2i", 0.0135, 0.9797, 0.6721], ["C", "2i", 0.0735, 0.6711, 0.6006], ["C", "2i", 0.1472, 0.0565, 0.6132], ["C", "2i", 0.2075, 0.7368, 0.5385], ["C", "2i", 0.2339, 0.9844, 0.0963], ["C", "2i", 0.246, 0.9339, 0.5438], ["C", "2i", 0.3018, 0.8211, 0.0413], ["C", "2i", 0.3948, 0.0083, 0.4793], ["C", "2i", 0.4027, 0.124, 0.8579], ["C", "2i", 0.4288, 0.4106, 0.9938], ["C", "2i", 0.4883, 0.7634, 0.0639], ["C", "2i", 0.48, 0.9618, 0.8068], ["O", "2i", 0.0343, 0.3885, 0.1314], ["O", "2i", 0.1077, 0.6006, 0.2542], ["O", "2i", 0.4246, 0.4329, 0.3664], ["O", "2i", 0.4591, 0.492, 0.7634], ["N", "2i", 0.0132, 0.5577, 0.1727], ["N", "2i", 0.0236, 0.2101, 0.3337], ["N", "2i", 0.3403, 0.0924, 0.1711], ["N", "2i", 0.4395, 0.4758, 0.6728], ["H", "2i", 0.0678, 0.927, 0.2751], ["H", "2i", 0.0415, 0.5191, 0.5994], ["H", "2i", 0.0897, 0.0336, 0.0811], ["H", "2i", 0.1743, 0.2108, 0.622], ["H", "2i", 0.208, 0.74, 0.982], ["H", "2i", 0.2839, 0.6347, 0.4875], ["H", "2i", 0.2591, 0.1658, 0.8364], ["H", "2i", 0.29, 0.4366, 0.9579], ["H", "2i", 0.3731, 0.1583, 0.474], ["H", "2i", 0.3791, 0.9239, 0.4048], ["H", "2i", 0.3986, 0.8709, 0.7459], ["H", "2i", 0.395, 0.3806, 0.0672]], "relaxed_in": "r²SCAN+rVV10", "starting_structure": "a measured one from the Crystallography Open Database"}, "ground_state": {"method": "r²SCAN+rVV10", "program": "dft", "energy_above_hull_meV_per_atom": 365, "magnetic_order": "none"}, "notes_on_the_results": {"notes": ["Every transition is moved up by 1.32 eV, which makes the least direct gap 4.41 eV, as in HSE06. The band gap in HSE06 is 4.30 eV, and without phonons nothing is absorbed between the two.", "The transition across r²SCAN+rVV10's least direct gap, at the zone-boundary point k = (0.5, −0.5, 0.5), is weak: its Kane energy 2|p|²/m is 0.03 eV, as a mean over polarisations. That is summed over the 2 transitions within about 0.03 eV of the lowest. The first transition at that point whose mean Kane energy is 1 eV or more lies 1.56 eV higher.", "Some polarisation reaches 1 per μm at 4.42 eV, and at 4.51 eV all of them do, a spread of 0.09 eV. The first polarisation lies at 51° from b and the last at 33° from a, 83° apart.", "Up to 11 eV, the mean ε₂, smoothed by 0.1 eV, has peaks of 0.24 at 4.6 eV and 6.1 at 6.6 eV.", "The onsets share the error of HSE06's gap. In our tests on crystals other than halides to which it gave 4 to 6 eV, HSE06 missed 14 measured band gaps by 0.4 eV on average, nearly always too narrow, and 28 edges of absorption by as much, either way."]}, "run_times": {"this_property": ["HSE06 single point with band energies (66 atoms, 8 k-points, bands at 4 k-points): 37 s on 32 vCPUs (AMD EPYC).", "r²SCAN+rVV10 single point with independent-particle optics (66 atoms, 32 k-points, 16-point k-mesh for the optics, 274 bands, k·p interpolation between the k-points): 49 s on 16 vCPUs (AMD EPYC).", "r²SCAN+rVV10 single point with independent-particle optics (66 atoms, 32 k-points, 1 k-point for the optics, 92 empty bands): 45 s on 16 vCPUs (AMD EPYC).", "Together these used 45 vCPU-minutes."]}}